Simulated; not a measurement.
{"step": "SiH3N(CH3)2* → SiH2N(CH3)2* + H*", "covered_by": "CH2CHCH2*, 6 in the cell, or 5.2 a nm²", "face": "NiSi₂(111)", "about": "Part of a network of reactions for the thermal atomic layer deposition of NiSi2 on itself. The slab was cut from the crystal at rev-vdW-DF2's lattice (a = 5.437 Å), and is 10.9 Å thick, with its lowest 50% of atoms held and Si outermost. In rev-vdW-DF2 it had the lowest surface energy of 18 endings of 9 low-index faces that aren't polar, each in its smallest cell, at chemical potentials midway between those of the film's equilibria with its two neighbouring solids. In rev-vdW-DF2's tests of this slab with Cl, CO and an adatom, a finer k-mesh than the energies' moved an energy of adsorption by up to 0.02 eV (2.5%), a wider cell (where the site was the same) by 0.009 eV (1.1%), and more held layers by 0.01 eV (1.2%), where the percentages are of those energies' mean size.", "method": "Plane-wave PAW DFT in our DFT code. rev-vdW-DF2 made the structures and vibrations, from starts that learned potentials proposed, and r²SCAN+rVV10, optB88-vdW and RPBE are single points on those structures. optB88-vdW is close kin to rev-vdW-DF2, so their agreement shows little. RPBE has no dispersion, so it binds large fragments too weakly, to the slab and to each other. A star marks what is adsorbed. Energies are electronic, with no zero-point energy unless they say so. PET-MAD ran with D3 dispersion. The slab is Ni36Si72, with its lowest 54 atoms held, in a cell of 1.15 nm² by 32.5 Å, with a dipole correction. Its k-mesh is 2×2 shifted for structures and 3×3 shifted for energies, which are extrapolated from a Gaussian smearing of 0.2 eV. Each energy had a search for lower electronic states. rev-vdW-DF2's also tested for a magnet, and the other methods have spin only where it found one. In a bond or a structure the slab's atoms are marked (s) and the layer's (l), and z is from the slab's highest atom under the layer alone. Atoms count as bonded within 1.22 times the sum of their covalent radii plus 0.1 Å, and hollows of different stacking aren't told apart. Wavenumbers are with the slab held still, so by the reduced mass the stretch of a bond to one of its atoms is too low, by up to about half where that atom is much the lighter. The layer is held still too, so the stretch of a heavy atom's bond to one of its light atoms can be several times too low. The layer's copies are spectators, and whatever the equation names is added to them. Every structure has that same count, which stay whole on the slab but are arranged anew, and its energy is taken against the layer alone, as its own search arranged it, which needn't be the lowest way. What is added can squeeze the spectators into the rest of a small cell, which can cost more than on a wide face at this coverage. Only a metal atom that is added, bare or in a complex, may bond to spectators, and not if one of its ligands is their like. Any other bond to one counts as another species, and so as another step. Whether such a layer would form, or last at a process's temperature, isn't tested here. Each reactant and product is at its lowest found, in a cell of its own with the whole layer. But SiH3N(CH3)2* was sought by landing the free molecule, so a lower form may lie behind a barrier. A path may pass through such a form, and the values still count from the given one.", "the_layer_alone_in_rev-vdW-DF2": {"copies_by_their_bonds": {"C to 1 Si": 4, "C to 1 Si (×3)": 2}, "it_rebuilds_the_face": "It moves atoms of the slab by up to about 0.9 Å."}, "search": "The learned potential PET-MAD began 18 scans and 40 guesses with the bonds half made, tried tops in 112 further arrangements of the spectators, and refined the lowest. DFT tried 3 of its lowest paths, and a lower one may exist. Moves between sites, of the spectators too, are taken to be faster than the step.", "known_errors": ["Against 15 barriers of small molecules on Ru, Rh, Ir and NiAl, derived from measurements (three are those of functionals that match molecular beams, one of them RPBE), the mean absolute error was 0.41 eV (46% of the mean size) in rev-vdW-DF2, 0.50 (55%) in r²SCAN+rVV10, 0.35 (39%) in optB88-vdW and 0.16 (18%) in RPBE. On average rev-vdW-DF2 put the 7 from the gas 0.56 eV (77%) too low, the 5 splittings on the surface 0.29 eV (31%) too low and the 3 recombinations 0.28 eV (22%) too high. In rev-vdW-DF2, 29 differences between them of over 0.2 eV (0.87 on average) were 58% off, and 86% had the right sign. So rev-vdW-DF2 missed our pass mark (0.2 eV and 25%, with differences under 50% off and 85% right in sign). RPBE met it. Trends between faces are barely tested. No measured case had a halogen, a precursor or a large ligand, or was on Mo or a silicide.", "That check is of clean faces. Among spectators only two values were checked, water's binding among O on Ru and CO's barrier to burning among O on Rh (with 0.44 of a layer, against the measured 0.5), and the mean absolute error was 0.18 eV (20% of the mean size) in rev-vdW-DF2, 0.33 (37%) in r²SCAN+rVV10, 0.18 (21%) in optB88-vdW and 0.27 (30%) in RPBE. These are too few for a pass.", "A lower arrangement may exist. A fragment that is no step's reactant has seldom had such a start.", "Of 161 random states and tops on covered faces, a search twice as long from another seed found one lower by over 0.1 eV for 29 (18%), by 1.12 eV at most, and only a higher one for 25. It found one for 1 of the 2 that had none.", "In 14 random cases with no spin in the narrower cells, VASP's r²SCAN+rVV10 gave the saddles' heights over their two ends within 0.008 eV of this program's on average (1.0% of their mean size), and 0.04 eV at worst."], "outcome": "The top is a saddle that was converged on DFT's forces, with a negative curvature along its mode. DFT relaxations from its two sides gave the structures before and after it. Those could stop at 0.05 eV/Å, so either may be a shelf and no true minimum.", "top_above_the_reactants_eV": {"covered": {"rev-vdW-DF2": 1.99, "r²SCAN+rVV10": 2.09, "optB88-vdW": 2.09, "RPBE": 2.48, "range": "0.49 eV, 23% of their mean size (0.10 eV without RPBE)"}, "clean": {"rev-vdW-DF2": 0.28, "r²SCAN+rVV10": 0.29, "optB88-vdW": 0.33, "RPBE": 0.32}}, "top_above_the_free_molecule_eV": {"covered": {"rev-vdW-DF2": 1.49, "r²SCAN+rVV10": 1.56, "optB88-vdW": 1.4, "RPBE": 2.71, "range": "1.31 eV, 73% of their mean size (0.16 eV without RPBE)", "signs": "agree"}, "clean": {"rev-vdW-DF2": -0.65, "r²SCAN+rVV10": -0.77, "optB88-vdW": -0.64, "RPBE": 0.48}}, "rates": {"about": "By transition-state theory, at kT/h over the highest in free energy of the top and the two sides, with no tunnelling, diffusion or count of equivalent paths. Where two fragments meet, a constant is per site, and is to be multiplied by both coverages. The adsorbate's atoms vibrate harmonically on a rigid slab, with imaginary modes and those under 50 cm⁻¹ raised to that, which understates the entropy of what is loosely bound. They leave out the layer's own vibrations and the entropy of its arrangements. The products apart have no energy here, so no rise to them is counted.", "°C": [200, 300, 400], "forward": {"rev-vdW-DF2_zero_point_change_to_the_top_eV": -0.07, "rev-vdW-DF2_prefactor_over_the_top_at_300_°C_per_s": "7.1e+11", "log10_rate_constant_per_s": {"rev-vdW-DF2": [-8.6, -5.0, -2.5], "r²SCAN+rVV10": [-9.6, -5.9, -3.2], "optB88-vdW": [-9.6, -5.9, -3.2], "RPBE": [-13.8, -9.3, -6.1], "range": [5.2, 4.3, 3.6], "range_without_RPBE": [1.0, 0.9, 0.7]}}, "from_the_gas": {"about": "Of an ideal gas that is trapped at every collision, and then either leaves or takes this step, on 15 sites a nm². It assumes a free way to where the path begins, which may be a ready hole in the layer, so the real chance may be orders of magnitude lower.", "collisions_per_site_and_s_at_10_Pa": [9300.0, 8500.0, 7800.0], "log10_chance_per_collision_if_the_way_in_is_free": {"rev-vdW-DF2": [-20.3, -17.4, -15.4], "r²SCAN+rVV10": [-21.1, -18.1, -16.0], "optB88-vdW": [-19.4, -16.7, -14.8], "RPBE": [-33.3, -28.2, -24.5], "range": [13.9, 11.5, 9.7], "range_without_RPBE": [1.7, 1.4, 1.2]}}}, "in_rev-vdW-DF2": {"apart": {"SiH3N(CH3)2*": "it lies clear of the slab", "H*": "H to 1 Si"}, "along_the_path": {"before": {"eV_against_the_top_on_the_structures_mesh": -1.95, "parting_Si10–H12_Å": 1.5, "bonded": "it lies clear of the slab"}, "top": {"eV_against_the_top_on_the_structures_mesh": 0.0, "parting_Si10–H12_Å": 2.47, "bonded": "H to 1 Si"}, "after": {"eV_against_the_top_on_the_structures_mesh": -0.65, "parting_Si10–H12_Å": 4.41, "bonded": "H to 1 Ni and 1 Si"}}, "at_the_top": {"bonds_to_the_slab_Å": {"H12–Si(s)": [1.67]}, "own_bonds_Å": {"C1–N5": 1.45, "N5–C6": 1.45, "N5–Si10": 1.74, "Si10–H11": 1.5, "Si10–H13": 1.5}, "bader_charge_e": -0.27, "bader_charges_e": {"C1": 0.34, "N5": -1.41, "C6": 0.35, "Si10": 2.13}, "work_function_eV": {"the_layer_alone": 3.99, "with_it": 3.54}, "wavenumbers_cm-1": "843i 49 67 92 101 132 141 206 238 294 307 364 381 627 696 760 841 894 979 1050 1075 1123 1170 1264 1393 1396 1420 1422 1433 1444 1466 2101 2154 2867 2872 2921 2926 3008 3010", "to_the_nearest_spectators_Å": ["Si10–H(l) 2.34", "Si10–H(l) 2.56", "Si10–H(l) 2.56"], "structure_Å": "C1 0.00 0.00 4.80; H2 0.00 0.14 5.90; H3 -0.58 0.84 4.36; H4 1.04 0.06 4.45; N5 -0.57 -1.30 4.47; C6 -1.94 -1.46 4.94; H7 -2.31 -2.46 4.69; H8 -1.98 -1.34 6.04; H9 -2.62 -0.71 4.49; Si10 0.16 -2.35 3.30; H11 -0.35 -3.71 3.66; H12 -0.08 -2.35 0.85; H13 1.63 -2.19 3.53; Si(s) -1.03 -1.11 0.27; H(l) 1.42 -3.60 1.78; H(l) -0.28 -0.04 2.29; H(l) -2.12 -1.61 2.41"}}, "notes": ["SiH3N(CH3)2* is bound differently on the clean face (N to 1 Si), so the two faces' values are of unlike states.", "The two faces' tops are bound in unlike ways, so their difference includes a change of path.", "In RPBE the reactant lies above the free molecule at this structure, so barriers and rates from that state mean little there."], "doubts": ["Some of these results are doubtful; see the notes after them."], "notes_on_the_results": {"doubts": ["SiH3N(CH3)2*, with the layer, moves an atom of the slab by about 0.92 Å, so it doesn't simply lie on the face as that was cut.", "H*, with the layer, moves an atom of the slab by about 1.35 Å, so it doesn't simply lie on the face as that was cut.", "The top, with the layer, moves an atom of the slab by about 1.15 Å, so it doesn't simply lie on the face as that was cut.", "Past the top one product has yet to bond to the surface. DFT didn't follow the rest of the way, so the barrier may be too low."]}, "run_times": ["a search for a fragment's layers with the learned potential PET-MAD (196 atoms): 9,263 s on 16 vCPUs (AMD EPYC).", "anneals by molecular dynamics, and relaxations with a learned potential, and not DFT (156 atoms): 119 s on one shared H100.", "relaxations with a learned potential, and not DFT (156 atoms): 1 s on one shared H100.", "rev-vdW-DF2 relaxation of a slab in our DFT code, 5 runs (156 atoms): 159 to 388 s each on 16 vCPUs (AMD EPYC).", "rev-vdW-DF2 single point on a slab in our DFT code, with a search for lower electronic states, 4 runs (156 to 169 atoms): 42 to 964 s each on 16 vCPUs (AMD EPYC, Intel Xeon).", "a search for a fragment's poses with the learned potential PET-MAD (121 atoms): 1,033 s on 16 vCPUs (AMD EPYC).", "a search for a step's saddles with the learned potential PET-MAD, 2 runs (121 to 169 atoms): 1,225 to 5,759 s each on 16 vCPUs (AMD EPYC, Intel Xeon).", "a search for a fragment's poses among spectators with the learned potential PET-MAD (169 atoms): 2,199 s on 16 vCPUs (AMD EPYC).", "rev-vdW-DF2 search for a saddle and its ends in our DFT code, with the learned potential PET-MAD choosing the steps (169 atoms): 3,765 s on 16 vCPUs (Intel Xeon).", "r²SCAN+rVV10 single point on a slab in our DFT code, with a search for lower electronic states, 2 runs (156 to 169 atoms): 206 to 789 s each on 16 vCPUs (AMD EPYC, Intel Xeon).", "optB88-vdW single point on a slab in our DFT code, with a search for lower electronic states, 2 runs (156 to 169 atoms): 89 to 112 s each on 16 vCPUs (AMD EPYC, Intel Xeon).", "RPBE single point on a slab in our DFT code, with a search for lower electronic states, 2 runs (156 to 169 atoms): 56 to 71 s each on 16 vCPUs (AMD EPYC).", "rev-vdW-DF2 force constants of an adsorbate by finite differences in our DFT code, 3 runs (169 atoms): 765 to 1,059 s each on 16 vCPUs (Intel Xeon)."]}